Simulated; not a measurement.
{"formula": "CdMn7O12", "space_group": "Im-3", "property": "relaxed structure and formation energy", "method": {"name": "r²SCAN+U (U = 1.7 eV on Mn)", "program": "dft", "known_error": "On oxides and halides with a U in our tests, it missed measured formation enthalpies by 0.03 eV per atom and volumes by 1% on average. Its competing phases and elements may have used any of our builds. Put on one zero, their energies agreed within 0.13 meV per atom in nine of ten, but about one magnetic run in fifty ended in another state."}, "notes": ["A learned potential took the relaxation's first steps, and DFT finished it. No distortion of lower symmetry was looked for, except any that an order of spins or orbitals brings, so the crystal may be unstable against one.", "The hull is built from a list of measured and predicted phases of these elements, in the same method. Most of those were relaxed by a learned potential and then loosely by DFT, which in a few left the potential's cell as it was.", "The energies of the metals with a U, and of O₂, F₂ and Cl₂, each have a shift that is fitted to measured formation enthalpies.", "The states at the Fermi level are averaged over about 0.1 eV.", "A label such as Mn1 counts that element's sites, in the structure's order.", "The formation energy is relative to hcp Cd, Mn's fitted energy and O₂'s fitted energy.", "r²SCAN+U can choose the wrong magnetic order, or give one to a crystal that really has none."], "caution": "Some of these results are doubtful; see the notes after them.", "structure": {"cell": {"a": 7.386}, "sites": [["Cd", "2a", 0, 0, 0], ["Mn", "6b", 0, 0.5, 0.5], ["Mn", "8c", 0.25, 0.25, 0.25], ["O", "24g", 0, 0.1786, 0.3097]], "relaxed_in": "r²SCAN+U (U = 1.7 eV on Mn)", "before_relaxation": {"source": "a calculated one from the Materials Project", "space_group": "Im-3", "cell": {"a": 7.507}, "sites": [["Cd", "2a", 0, 0, 0], ["Mn", "6b", 0, 0.5, 0.5], ["Mn", "8c", 0.25, 0.25, 0.25], ["O", "24g", 0, 0.1793, 0.3094]]}}, "values": {"formation_energy_eV_per_atom": -1.912, "energy_above_hull_meV_per_atom": 30, "band_gap_eV": 0.0, "states_at_fermi_level_per_eV_per_atom": 0.12, "unenhanced_sommerfeld_coefficient_mJ_per_K2_per_mol_of_atoms": 0.29, "density_g_per_cm3": 5.68, "volume_Å3_per_atom": 10.07, "magnetic_order": "ferromagnetic", "kind_of_order_is_decided_in_this_method": false, "net_moment_μB_per_formula_unit": 27.0, "dimensions_of_bonding": 3, "is_polar": false, "nearest_neighbours_Å": {"Mn–O": 1.93, "Cd–O": 2.64}, "neighbours": {"Cd": "12 O at 2.64 Å [CdO₁₂ icosahedron]", "Mn1": "8 O (4 at 1.93 and 4 at 2.76 Å) [MnO₄ square, angles 86 to 94°; 4 more O at 3.30 Å]", "Mn2": "6 O at 1.97 Å [MnO₆ octahedron]", "O": "4 Mn (1 at 1.93, 2 at 1.97 and 1 at 2.76 Å) and 1 Cd at 2.64 Å"}, "shortest_distances_of_other_pairs_Å": {"Cd–Mn": 3.2, "Mn–Mn": 3.2}, "lowest_mixture_of_other_formulas": [{"formula": "Mn2O3", "space_group": "Pbca", "share_of_atoms": 0.667, "formation_energy_eV_per_atom": -2.018, "structure_is_from": "the Materials Project"}, {"formula": "Cd2Mn3O8", "space_group": "C2/m", "share_of_atoms": 0.217, "formation_energy_eV_per_atom": -1.761, "structure_is_from": "the Materials Project"}, {"formula": "CdMn2O4", "space_group": "I4_1/amd", "share_of_atoms": 0.117, "formation_energy_eV_per_atom": -1.851, "structure_is_from": "the Materials Project"}], "energy_above_that_mixture_meV_per_atom": 30}, "notes_on_the_results": {"notes": ["Through its 12 O, Cd shares faces with 8 Mn, edges with 6 Mn, and corners with 12 Mn. Through its 8 O, Mn1 shares edges with 2 Cd and 12 Mn, and corners with 4 Cd. Through its 6 O, Mn2 shares faces with 2 Cd, edges with 6 Mn, and corners with 6 Mn (Mn–O–Mn 139°).", "No other structure of this formula was found to lie lower.", "The relaxed crystal is itself among the listed phases, one from the Materials Project, and the Materials Project or the COD lists a sample in its space group.", "The Mn ions lie on a symmetry axis and, by a rough count from the net moment, may have their d level partly filled, and no run started from a Jahn–Teller distortion that alternates from ion to ion. So r²SCAN+U could have missed a gap that needs such a distortion, or an order of the orbitals or charges.", "Occupations of the d shells' natural orbitals, out of 1 for each spin, with U = 1.7 eV on Mn: Mn1, majority 0.99 × 3, 0.98, 0.55 and minority 0.25, 0.09, 0.08, 0.05 × 2; Mn2, majority 1.00, 0.99 × 2, 0.70 × 2 and minority 0.21 × 2, 0.09, 0.07 × 2.", "The electrons with a U may settle in several states, and this is the lowest that a search found in this cell.", "Its Fermi level lies about 1.0 eV above a gap of about 0.4 eV, with 3 electrons between them for every 20 atoms.", "The crystal comes out as a metal with its U, which suits insulators: a U favours moments, and an order of charges or orbitals that would open a gap can be missed."]}, "run_times": {"relaxation_and_ground_state": ["r²SCAN+U single point, 14 runs (20 atoms, spin-polarised): from 9 s (3×3×3 k-mesh, light settings) to 23 s (4×4×4 k-mesh) on 4 vCPUs (AMD EPYC), summing to 3.5 min.", "r²SCAN+U single point, 6 runs (spin-polarised): from 12 s (20 atoms, 6×6×6 k-mesh, light settings) to 52 s (40 atoms, 108 k-points, light settings) on 16 vCPUs (AMD EPYC), summing to 3.0 min.", "r²SCAN+U search for the lowest filling of the orbitals, 2 runs (20 atoms, 3×3×3 k-mesh, spin-polarised, light settings): 9 s to 2.2 min each on 4 vCPUs (AMD EPYC).", "r²SCAN+U relaxation, 3 runs (20 atoms, 6×6×6 k-mesh, spin-polarised): from 16 s (5 steps) to 92 s (11 steps) on 16 vCPUs (AMD EPYC), summing to 2.3 min.", "r²SCAN+U single point, 3 runs (spin-polarised, light settings): from 26 s to 70 s (both of those: 40 atoms, 108 k-points) on 16 vCPUs (AMD EPYC), summing to 2.1 min.", "r²SCAN+U single point with band energies, 3 runs (20 atoms, 8×8×8 k-mesh, spin-polarised): from 15 s (bands at 14 k-points) to 33 s (bands at 90 k-points) on 16 vCPUs (AMD EPYC), summing to 66 s.", "Together these used 2.6 vCPU-hours."]}}